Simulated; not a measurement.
{"formula": "Na4Sn3S8", "space_group": "C2/c", "property": "Mössbauer parameters", "of": {"nucleus": "119Sn"}, "method": {"name": "r²SCAN", "program": "dft", "known_error": "In our tests its isomer shifts missed 27 measured ones by 0.12 mm/s on average, and its splittings were typically a quarter off, and too large for tin(II)."}, "notes": ["The parameters are for atoms at rest. Velocities are for the γ ray of 23.87 keV. The splitting has the sign of eQVzz, for the excited level's tabulated quadrupole moment Q of −132 mb (Stone, IAEA, INDC(NDS)-0833, 2021). A site's number counts its element's sites in the structure's order.", "The isomer shift is against CaSnO₃ or SnO₂, from the density at the nucleus by a straight line that is fitted to the measured shifts of 27 sites. How well it ranks similar crystals hasn't been tested.", "Spin–orbit coupling is left out, which can move the gradients at and beside Sn. In our tests it moved some heavy elements' by next to nothing, and Bi's in Bi₂Se₃ by over half.", "Where the asymmetry is near 1, the signs and Vzz's axis say little.", "The remaining notes are on the crystal's structure and ground state.", "The gap in r²SCAN is typically 20 to 30% too narrow, by our tests."], "values": {"sites": {"Sn1": {"isomer_shift_mm_per_s": 1.35, "quadrupole_splitting_mm_per_s": 1.38, "Vzz_1e21_V_per_m2": -14.9, "asymmetry": 0.86, "Vzz_axis": "at 29° to its shortest bond (to S)"}, "Sn2": {"isomer_shift_mm_per_s": 1.2, "quadrupole_splitting_mm_per_s": 0.49, "Vzz_1e21_V_per_m2": -5.39, "asymmetry": 0.78, "Vzz_axis": "at 33° to its shortest bond (to S)"}}, "mean_isomer_shift_mm_per_s": 1.25}, "structure": {"cell": {"a": 11.438, "b": 7.233, "c": 17.814, "beta": 95.24}, "sites": [["Na", "8f", 0.1436, 0.1217, 0.1624], ["Na", "8f", 0.22, 0.1511, 0.3714], ["Sn", "4e", 0, 0.5885, 0.25], ["Sn", "8f", 0.1018, 0.332, 0.9679], ["S", "8f", 0.0261, 0.1737, 0.8503], ["S", "8f", 0.0165, 0.3488, 0.4266], ["S", "8f", 0.1805, 0.4292, 0.2524], ["S", "8f", 0.2044, 0.0267, 0.0164]], "relaxed_in": "r²SCAN", "starting_structure": "a calculated one from the Materials Project"}, "ground_state": {"method": "r²SCAN", "program": "dft", "energy_above_hull_meV_per_atom": 28, "magnetic_order": "none"}, "notes_on_the_results": {"notes": ["By Löwdin's projections, Sn1's valence shell holds 1.17 s and 1.97 p electrons, of which the p orbital along the axis of Vzz holds 0.69 electrons, and the two across it 0.64 each on average; Sn2's valence shell holds 1.16 s and 1.98 p electrons, of which the p orbital along the axis of Vzz holds 0.66 electrons, and the two across it 0.66 each on average. These counts move charge from anions to cations, so they compare only between sites with like neighbours, and to about 0.03 electron. In our tests an imbalance of under 0.2 electron followed the gradient poorly. In a few test crystals an s electron was worth about +3.6 mm/s of shift, and a p electron −0.4."]}, "run_times": {"this_property": ["r²SCAN single point with electric field gradients (30 atoms, 64 k-points): 17 s on 16 vCPUs (AMD EPYC).", "r²SCAN single point (30 atoms, 64 k-points): 23 s on 16 vCPUs (AMD EPYC).", "Together these used 11 vCPU-minutes."]}}